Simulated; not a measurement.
{"formula": "C3H5Cl3MnN2", "space_group": "C2/c", "property": "band gap", "method": {"name": "HSE06, without phonons or spin–orbit coupling", "program": "dft", "known_error": "We have no test on such salts of divalent manganese, and in our tests on ten ionic halides without moments, to which it gave 4 to 6 eV, HSE06 was 1.1 to 2.6 eV narrower than the measured band gap."}, "notes": ["Whether the gap is direct is judged in the zone of the magnetic cell, which is twice as large as the crystal's primitive cell and folds its bands.", "Excitations within a partly filled d shell can absorb light far below this gap.", "The remaining notes are on the crystal's structure and ground state.", "r²SCAN+rVV10 can choose the wrong magnetic order, or give one to a crystal that really has none."], "structure": {"cell": {"a": 22.297, "b": 3.705, "c": 20.699, "beta": 121.42}, "sites": [["Mn", "8f", 0.2063, 0.0356, 0.2965], ["C", "8f", 0.0155, 0.3941, 0.4281], ["C", "8f", 0.0835, 0.3112, 0.4858], ["C", "8f", 0.1271, 0.434, 0.461], ["N", "8f", 0.0193, 0.4424, 0.8728], ["N", "8f", 0.0866, 0.4186, 0.8928], ["H", "8f", 0.0201, 0.3345, 0.6781], ["H", "8f", 0.0353, 0.3485, 0.0787], ["H", "8f", 0.1005, 0.1796, 0.539], ["H", "8f", 0.0988, 0.3033, 0.8555], ["H", "8f", 0.1833, 0.4254, 0.4871], ["Cl", "8f", 0.0852, 0.0253, 0.2661], ["Cl", "8f", 0.1745, 0.4677, 0.6934], ["Cl", "8f", 0.2418, 0.4629, 0.8903]], "relaxed_in": "r²SCAN+rVV10", "starting_structure": "a measured one from the Crystallography Open Database"}, "values": {"band_gap_eV": 4.47, "gap_type": "indirect", "least_direct_gap_eV": 4.58}, "ground_state": {"method": "r²SCAN+rVV10", "program": "dft", "energy_above_hull_meV_per_atom": 192, "band_gap_eV": 3.06, "magnetic_order": "antiferromagnetic"}, "run_times": {"this_property": ["HSE06 single point with band energies (112 atoms, 4 k-points, bands at 2 k-points, spin-polarised): 3.0 min on 32 vCPUs (AMD EPYC)."]}}